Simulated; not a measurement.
{"formula": "SrFe2Sn2", "space_group": "Pmmn", "property": "electric field gradients and quadrupole couplings", "method": {"name": "r²SCAN", "program": "dft", "known_error": "In our tests on 74 crystals, none a known magnet or with a U, 83 quadrupole couplings lay typically 10% from the measured ones, but small ones can be far off, and in four salts with nearly degenerate d orbitals Fe's Mössbauer splittings were mostly 1.6 to 3 times too large."}, "notes": ["The gradients are for atoms at rest. Vzz is the tensor's principal value of largest size. A coupling is the size of eQVzz/h, for the isotope's tabulated quadrupole moment Q (Stone, IAEA, INDC(NDS)-0833, 2021).", "Spin–orbit coupling is left out, which can move the gradients at and beside Sn. In our tests it moved some heavy elements' by next to nothing, and Bi's in Bi₂Se₃ by over half.", "The gradients are those of the magnetic state, whose order, uneven filling of the orbitals or slight distortion can give a site a gradient or an asymmetry that the structure's symmetry forbids. Where it makes a site's atoms differ, the largest is given. An NQR line leaves out the hyperfine field of that order, which would split it.", "The remaining notes are on the crystal's structure and ground state.", "r²SCAN puts the magnetic metals Cr, Fe and Co too low in energy beside many of their compounds, so one that has been made can seem unstable, most of all where that element is among its competing phases.", "r²SCAN can give a metal moments that are too large, or that the real one lacks, and can choose the wrong order."], "caution": "Some of these results are doubtful; see the notes after them.", "structure": {"origin_choice": 2, "cell": {"a": 4.309, "b": 11.799, "c": 4.533}, "sites": [["Sr", "2a", 0.25, 0.25, 0.2048], ["Fe", "4e", 0.25, 0.0018, 0.823], ["Sn", "4e", 0.25, 0.6206, 0.3161]], "relaxed_in": "r²SCAN", "starting_structure": "a guess, made by putting other elements into a known structure and scaling its cell"}, "values": {"sites": {"Sr": {"Vzz_1e21_V_per_m2": -1.83, "asymmetry": 0.35, "Vzz_axis": "along b", "isotope": "87Sr", "quadrupole_coupling_size_MHz": 13.5, "highest_NQR_line_MHz": 2.22}, "Fe": {"Vzz_1e21_V_per_m2": 4.4, "asymmetry": 0.52}, "Sn": {"Vzz_1e21_V_per_m2": 15.6, "asymmetry": 0.04}}}, "ground_state": {"method": "r²SCAN", "program": "dft", "energy_above_hull_meV_per_atom": 254, "magnetic_order": "antiferromagnetic"}, "notes_on_the_results": {"notes": ["At Fe and Sn, a coarser mesh of k-points may change the gradient by up to a quarter, or by 0.04 × 10²¹ V/m² where it is small.", "The remaining notes are on the crystal's structure and ground state.", "The crystal's relaxation began in space group I4/mmm with 5 atoms in the primitive cell, and didn't keep that symmetry."]}, "run_times": {"this_property": ["r²SCAN single point with electric field gradients, 2 runs (20 atoms, spin-polarised): 57 s (192 k-points) and 92 s (400 k-points) on 16 vCPUs (AMD EPYC)."]}}